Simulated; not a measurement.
{"formula": "Sr2PaP3", "space_group": "C2/m", "property": "refractive index and optical absorption", "method": {"name": "r²SCAN+rVV10 by independent particles, moved to HSE06's gap, without excitons, local fields, phonons or spin–orbit coupling", "program": "dft", "known_error": "In our tests on 54 crystals with direct gaps over 1.2 eV, it missed the refractive index measured below the gap by 3% on average, while Abbe numbers were about a quarter too high, and absorption near the edge was often only half the measured."}, "notes": ["If p, d or f levels of Pa form a band edge, spin–orbit coupling mixes them, which can brighten a weak or forbidden transition, though not one that parity forbids. r²SCAN+rVV10 misplaces the f levels of Pa, so the transitions from or to them are unreliable.", "The onsets share the error of HSE06's gap. In our three tests on gaps that end in an empty f level, HSE06 without spin–orbit coupling lay 0 to 1.1 eV above the measured optical gap.", "Coordinates of k are in the reciprocal axes of the conventional cell.", "The remaining notes are on the crystal's structure and ground state.", "Few compounds of Pa have been made, so a missing competing phase is likelier than usual.", "The gap in r²SCAN+rVV10 is typically 20 to 30% too narrow, by our tests."], "values": {"refractive_index_at_long_wavelengths": 3.18, "electronic_permittivity": 10.1, "refractive_index_at_589_nm": 4.2, "refractive_index_at_589_nm_by_polarisation": {"perpendicular to the ab plane": 3.65, "along a": 4.39, "along b": 4.5}, "birefringence_at_long_wavelengths": 0.194, "birefringence_at_589_nm": 0.848, "abbe_number": null, "onset_of_direct_absorption_at_1_per_μm_eV": 1.71, "onset_above_band_gap_eV": 0.21, "onset_of_direct_absorption_at_10_per_μm_eV": 1.83, "direct_absorption_at_589_nm_per_μm": 27, "efficiency_of_an_ideal_solar_cell_0.5_μm_thick_by_direct_absorption_percent": 24.9}, "structure": {"cell": {"a": 7.295, "b": 12.633, "c": 7.352, "beta": 109.41}, "sites": [["Sr", "2a", 0, 0, 0], ["Sr", "2d", 0, 0.5, 0.5], ["Sr", "4g", 0, 0.3387, 0], ["Pa", "4h", 0, 0.1677, 0.5], ["P", "4i", 0.2136, 0, 0.7194], ["P", "8j", 0.2461, 0.1802, 0.2807]], "relaxed_in": "r²SCAN+rVV10", "starting_structure": "a calculated one from the Alexandria database"}, "ground_state": {"method": "r²SCAN+rVV10", "program": "dft", "energy_above_hull_meV_per_atom": 0, "magnetic_order": "none"}, "notes_on_the_results": {"notes": ["Every transition is moved up by 0.31 eV, which makes the least direct gap 1.62 eV, as in HSE06. The band gap in HSE06 is 1.50 eV, and without phonons nothing is absorbed between the two.", "The transition across r²SCAN+rVV10's least direct gap, at the zone-boundary point k = (0, 1, 0), is forbidden or nearly so: its Kane energy 2|p|²/m is under 0.01 eV. The first transition at that point whose mean Kane energy is 1 eV or more lies 0.10 eV higher.", "The polarisations' onsets lie close together: their spread, from where one reaches 1 per μm to where all do, is 0.06 eV.", "Up to 9 eV, the mean ε₂, smoothed by 0.1 eV, has peaks of 15 at 2.3 eV, 9.6 at 3.6 eV and 7.5 at 6.8 eV.", "Light of 589 nm lies above the direct gap, so the index there is the real part of a complex one, which we haven't tested and which can change fast with the wavelength. The mean index doesn't rise from 656 nm to 486, where it is 4.57 and 2.90, so it has no Abbe number.", "Sunlight (AM1.5G) offers 28.9 mA/cm² above the band gap of 1.50 eV, of which a film 500 nm thick on a mirror, with no reflection at its front, absorbs 22.6 by direct transitions. With only the radiative loss of a perfect absorber with that gap, a film's efficiency would be 24.9%."]}, "run_times": {"this_property": ["HSE06 single point with band energies (12 atoms, 60 k-points, bands at 7 k-points): 4.6 min on 16 vCPUs (Intel Xeon).", "r²SCAN+rVV10 single point with independent-particle optics (12 atoms, 60 k-points, 30-point k-mesh for the optics, 150 bands, k·p interpolation between the k-points): 3.4 min on 4 vCPUs (Intel Xeon).", "r²SCAN+rVV10 single point with independent-particle optics (12 atoms, 60 k-points, 1 k-point for the optics, 63 empty bands): 86 s on 4 vCPUs (Intel Xeon).", "Together these used 93 vCPU-minutes."]}}